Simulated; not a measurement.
{"formula": "Pd5CuAg4", "space_group": "P4/mmm", "property": "orbital make-up of the electronic states", "method": {"name": "r²SCAN, with Löwdin's projections of the states", "program": "our DFT code", "known_error": "In our tests on 61 crystals, our DFT code and VASP agreed within 0.05 eV on a centre and 1 point on a share nine times in ten, but another choice of orbitals often changes a share by 10 to 60% of itself, and typically moves a centre by 0.1 eV, or by 0.3 for an early metal's d and 0.7 for a metal's p."}, "notes": ["Our DFT code projects the states on free atoms' orbitals, made orthogonal by Löwdin's method, and our own script averages over energy, so counts and shares are approximate.", "A shell's centre is the mean energy of the middle 80% of its filled states, over all its element's atoms, and its marks are the means around their 10% and 90% points. Its count includes its share of the bonds, so a formally empty shell has one too.", "Energies are from the Fermi level, and states are counted down to −12 eV. A shell may have gaps between its marks, so its centre is a mean and needn't be a level. Weight in a distant band can pull a mark far out, and the centre too.", "Densities of states are of both spins, and are converged to about 5%, except beside narrow peaks and in dips. Those at the Fermi level are averaged over about 0.1 eV, so beside a steep edge they take in its tail.", "The rest of the states lies in shells that aren't named, such as most elements' outer s, or in no orbital, as between the atoms. Most metals' empty p shells aren't projected on, so their neighbours' counts and shares take in part of that weight."], "values": {"filled_shells": {"Pd 4d": {"electrons_per_atom": 9.5, "centre_eV": -2.1, "lower_mark_eV": -4.4, "upper_mark_eV": -0.6}, "Cu 3d": {"electrons_per_atom": 9.8, "centre_eV": -2.12, "lower_mark_eV": -3.7, "upper_mark_eV": -0.7}, "Ag 4d": {"electrons_per_atom": 9.8, "centre_eV": -4.33, "lower_mark_eV": -5.5, "upper_mark_eV": -2.3}}, "states_at_the_fermi_level_per_eV_per_atom": 0.4, "mean_states_per_eV_per_atom_in_ranges_from_the_fermi_level": {"−1.5 to 0 eV": 1.66, "−0.3 to 0 eV": 0.5, "0 to 0.3 eV": 0.38, "0 to 1.5 eV": 0.27}, "shares_at_the_fermi_level_percent": {"Pd 4d": 57, "Cu 3d": 6, "Ag 4d": 6, "the rest": 31}, "states_at_the_fermi_level_per_eV_per_atom_of_its_element": {"Pd 4d": 0.46, "Cu 3d": 0.26, "Ag 4d": 0.059}}, "structure": {"cell": {"a": 2.816, "c": 19.476}, "sites": [["Pd", "1a", 0, 0, 0], ["Pd", "2g", 0, 0, 0.207], ["Pd", "2g", 0, 0, 0.4145], ["Cu", "1d", 0.5, 0.5, 0.5], ["Ag", "2h", 0.5, 0.5, 0.1035], ["Ag", "2h", 0.5, 0.5, 0.3105]], "relaxed_in": "r²SCAN", "starting_structure": "a calculated one from the Alexandria database"}, "ground_state": {"method": "r²SCAN", "program": "our DFT code", "energy_above_hull_meV_per_atom": 15, "magnetic_order": "none"}, "notes_on_the_results": {"notes": ["Within 1.5 eV of the Fermi level the density of states, per eV and atom and averaged over about 0.1 eV, is highest (2.31) at −1.25 eV. Within 1.5 eV of the Fermi level it is lowest (0.22) at the upper end of that range."]}, "run_times": {"this_property": ["Our DFT code, r²SCAN single point with density of states (10 atoms, 507 k-points, 2,116-point k-mesh for the density of states): 13 s on 16 vCPUs (AMD EPYC)."]}}